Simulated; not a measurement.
{"series": "added F (2 for each (1×1) cell), on bare (100) faces of the class: group IV", "what_changes": "the material, and with it the slab's cell and thickness", "about": "These values are gathered from the members' own records, and the series may have further members that aren't given here. A pair of members is compared in the methods that have both. The methods disagree on it if two put it in opposite orders, each by more than any stated margin, and it's otherwise too close to tell if one is within that margin. Signs are counted likewise. A percentage is null where the mean size is within the margin. Agreement between methods doesn't show that they're right.", "quantities": [{"quantity": "the mean energy of 1/2 F₂(g) → F(surface), in eV", "methods_and_checks": ["r²SCAN+rVV10, on the lowest structures that a search on learned potentials and DFT's relaxations found. A mean or a change counts from the starting surface. RPBE, rev-vdW-DF2 and HSE06 are single points on the r²SCAN+rVV10 structures and lattice, and of those only rev-vdW-DF2 has dispersion. The cell keeps the untreated lattice, so a modified layer can be strained. Energies have no zero-point, thermal or spin–orbit terms, and none is a barrier. Against measurements, r²SCAN+rVV10 overbound atoms on metals by a mean 12% of their bonds (28% for halogens), where RPBE erred by 5%, and its shifts of levels were off by 38%. Both missed our marks. No binding energy was checked on a semiconductor."], "members": [{"member": "bare Ge(100), with buckled dimers (p(2×2)), at 12.5 per nm²", "note": "Back bonds broken in the cell: 4. Added atoms that lie beneath a neighbour: 0.", "r²SCAN+rVV10": -3.6, "RPBE": -3.05, "rev-vdW-DF2": -3.32, "HSE06": -3.43}, {"member": "bare Si(100), with buckled dimers (p(2×2)), at 13.5 per nm²", "note": "Back bonds broken in the cell: 7. Added atoms that lie beneath a neighbour: 0. Atoms other than H, N, O, S and halogens that lie over 1.2 Å from the starting places that they best match: 3 Si (up to 5.0 Å; 1 lifted by over 1.5 Å, and at most 3.1). New bonds among the surface's own atoms: 3 Si–Si.", "r²SCAN+rVV10": -4.55, "RPBE": -4.05, "rev-vdW-DF2": -4.28, "HSE06": -4.42}, {"member": "bare Si₀.₅Ge₀.₅(100), with buckled dimers (p(2×2)), at 13.1 per nm²", "note": "Back bonds broken in the cell: 13. Added atoms that lie beneath a neighbour: 0. Atoms other than H, N, O, S and halogens that lie over 1.2 Å from the starting places that they best match: 4 Ge (up to 5.1 Å) and 5 Si (up to 3.9 Å; 4 lifted by over 1.5 Å, and at most 3.5). With so many moved, another matching of the atoms could give far fewer broken and new bonds. New bonds among the surface's own atoms: 4 Ge–Si and 5 Ge–Ge.", "r²SCAN+rVV10": -4.48, "RPBE": -4.02, "rev-vdW-DF2": -4.21, "HSE06": -4.37}], "agreement": {"margin": 0.03, "all methods": {"on_each_member's_sign": {"agree": 3, "disagree": 0}, "on_each_pair's_order": {"agree": 2, "disagree": 0, "too_close_to_tell": 1}}, "RPBE against r²SCAN+rVV10": {"on_each_member's_sign": {"agree": 3, "disagree": 0}, "on_each_pair's_order": {"agree": 2, "disagree": 0, "too_close_to_tell": 1}, "mean_difference": 0.503, "mean_absolute_difference_as_percent_of_the_mean_size": 12.0, "mean_absolute_difference_in_changes_between_members_as_percent_of_their_mean_size": 9.5}, "rev-vdW-DF2 against r²SCAN+rVV10": {"on_each_member's_sign": {"agree": 3, "disagree": 0}, "on_each_pair's_order": {"agree": 3, "disagree": 0}, "mean_difference": 0.273, "mean_absolute_difference_as_percent_of_the_mean_size": 6.5, "mean_absolute_difference_in_changes_between_members_as_percent_of_their_mean_size": 1.1}, "HSE06 against r²SCAN+rVV10": {"on_each_member's_sign": {"agree": 3, "disagree": 0}, "on_each_pair's_order": {"agree": 3, "disagree": 0}, "mean_difference": 0.137, "mean_absolute_difference_as_percent_of_the_mean_size": 3.2, "mean_absolute_difference_in_changes_between_members_as_percent_of_their_mean_size": 6.3}}}, {"quantity": "the rise of the vacuum level over the slab's inside, in eV", "methods_and_checks": ["r²SCAN+rVV10, on the lowest structures that a search on learned potentials and DFT's relaxations found. A mean or a change counts from the starting surface. RPBE, rev-vdW-DF2 and HSE06 are single points on the r²SCAN+rVV10 structures and lattice, and of those only rev-vdW-DF2 has dispersion. The cell keeps the untreated lattice, so a modified layer can be strained. Energies have no zero-point, thermal or spin–orbit terms, and none is a barrier. Against measurements, r²SCAN+rVV10 overbound atoms on metals by a mean 12% of their bonds (28% for halogens), where RPBE erred by 5%, and its shifts of levels were off by 38%. Both missed our marks. No binding energy was checked on a semiconductor. A rebuilt layer's shift of levels depends on the structure that its search ended in, which all the methods share. In 76 such layers a second search moved it by a mean 22% (0.24 eV) in r²SCAN+rVV10, and by up to 2 eV, with a change of sign. It moved 78 plain overlayers' shifts by a mean 4%, and seven of those by 0.05 to 0.5 eV."], "members": [{"member": "bare Ge(100), with buckled dimers (p(2×2)), at 12.5 per nm²", "r²SCAN+rVV10": 2.51, "RPBE": 2.48, "rev-vdW-DF2": 2.58, "HSE06": 2.71}, {"member": "bare Si(100), with buckled dimers (p(2×2)), at 13.5 per nm²", "r²SCAN+rVV10": 1.07, "RPBE": 1.06, "rev-vdW-DF2": 1.13, "HSE06": 1.22}, {"member": "bare Si₀.₅Ge₀.₅(100), with buckled dimers (p(2×2)), at 13.1 per nm²", "r²SCAN+rVV10": 1.14, "RPBE": 1.18, "rev-vdW-DF2": 1.24, "HSE06": 1.31}], "agreement": {"margin": 0.03, "all methods": {"on_each_member's_sign": {"agree": 3, "disagree": 0}, "on_each_pair's_order": {"agree": 3, "disagree": 0}}, "RPBE against r²SCAN+rVV10": {"on_each_member's_sign": {"agree": 3, "disagree": 0}, "on_each_pair's_order": {"agree": 3, "disagree": 0}, "mean_difference": 0.0, "mean_absolute_difference_as_percent_of_the_mean_size": 1.7, "mean_absolute_difference_in_changes_between_members_as_percent_of_their_mean_size": 4.9}, "rev-vdW-DF2 against r²SCAN+rVV10": {"on_each_member's_sign": {"agree": 3, "disagree": 0}, "on_each_pair's_order": {"agree": 3, "disagree": 0}, "mean_difference": 0.0767, "mean_absolute_difference_as_percent_of_the_mean_size": 4.9, "mean_absolute_difference_in_changes_between_members_as_percent_of_their_mean_size": 2.8}, "HSE06 against r²SCAN+rVV10": {"on_each_member's_sign": {"agree": 3, "disagree": 0}, "on_each_pair's_order": {"agree": 3, "disagree": 0}, "mean_difference": 0.173, "mean_absolute_difference_as_percent_of_the_mean_size": 11.0, "mean_absolute_difference_in_changes_between_members_as_percent_of_their_mean_size": 3.5}}}]}